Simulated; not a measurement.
{"formula": "MgZn4S5", "space_group": "P3m1", "property": "relaxed structure and formation energy", "method": {"name": "r²SCAN", "program": "dft", "known_error": "On compounds other than oxides and halides in our tests, it missed measured formation enthalpies by 0.06 eV per atom and volumes by 1.6% on average. Its competing phases and elements may have used any of our builds. Put on one zero, their energies agreed within 0.13 meV per atom in nine of ten, but about one magnetic run in fifty ended in another state."}, "notes": ["A learned potential took the relaxation's first steps, and DFT finished it. No distortion of lower symmetry was looked for, except any that an order of spins or orbitals brings, so the crystal may be unstable against one.", "The hull is built from a list of measured and predicted phases of these elements, in the same method. Most of those were relaxed by a learned potential and then loosely by DFT, which in a few left the potential's cell as it was.", "A label such as Mg1 counts that element's sites, in the structure's order.", "The formation energy is relative to hcp Mg, hcp Zn and orthorhombic S₈.", "Our list of phases has no other structure of this formula, so none was compared.", "The gap in r²SCAN is typically 20 to 30% too narrow, by our tests."], "structure": {"cell": {"a": 3.844, "c": 31.549}, "sites": [["Mg", "1a", 0, 0, 0], ["Mg", "1a", 0, 0, 0.2048], ["Zn", "1a", 0, 0, 0.4055], ["Zn", "1a", 0, 0, 0.6023], ["Zn", "1a", 0, 0, 0.7991], ["Zn", "1b", "1/3", "2/3", 0.1022], ["Zn", "1b", "1/3", "2/3", 0.3071], ["Zn", "1b", "1/3", "2/3", 0.5039], ["Zn", "1b", "1/3", "2/3", 0.7007], ["Zn", "1b", "1/3", "2/3", 0.8974], ["S", "1a", 0, 0, 0.1269], ["S", "1a", 0, 0, 0.3313], ["S", "1a", 0, 0, 0.5281], ["S", "1a", 0, 0, 0.725], ["S", "1a", 0, 0, 0.9221], ["S", "1b", "1/3", "2/3", 0.0283], ["S", "1b", "1/3", "2/3", 0.2331], ["S", "1b", "1/3", "2/3", 0.4297], ["S", "1b", "1/3", "2/3", 0.6266], ["S", "1b", "1/3", "2/3", 0.8233]], "relaxed_in": "r²SCAN", "before_relaxation": {"source": "a calculated one from the Alexandria database", "space_group": "P3m1", "cell": {"a": 3.882, "c": 31.829}, "sites": [["Mg", "1a", 0, 0, 0], ["Mg", "1a", 0, 0, 0.2043], ["Zn", "1a", 0, 0, 0.4048], ["Zn", "1a", 0, 0, 0.6022], ["Zn", "1a", 0, 0, 0.7994], ["Zn", "1b", "1/3", "2/3", 0.1019], ["Zn", "1b", "1/3", "2/3", 0.3062], ["Zn", "1b", "1/3", "2/3", 0.5035], ["Zn", "1b", "1/3", "2/3", 0.7008], ["Zn", "1b", "1/3", "2/3", 0.8977], ["S", "1a", 0, 0, 0.1266], ["S", "1a", 0, 0, 0.3306], ["S", "1a", 0, 0, 0.5279], ["S", "1a", 0, 0, 0.725], ["S", "1a", 0, 0, 0.9223], ["S", "1b", "1/3", "2/3", 0.0279], ["S", "1b", "1/3", "2/3", 0.2322], ["S", "1b", "1/3", "2/3", 0.4292], ["S", "1b", "1/3", "2/3", 0.6265], ["S", "1b", "1/3", "2/3", 0.8235]]}}, "values": {"formation_energy_eV_per_atom": -1.103, "energy_above_hull_meV_per_atom": 18, "cohesive_energy_eV_per_atom": 3.34, "band_gap_eV": 2.81, "gap_is_direct": true, "least_direct_gap_eV": 2.81, "density_g_per_cm3": 3.67, "volume_Å3_per_atom": 20.19, "magnetic_order": "none", "dimensions_of_bonding": 3, "is_polar": true, "nearest_neighbours_Å": {"Zn–S": 2.33, "Mg–S": 2.39}, "neighbours": {"Mg1 and Mg2": "4 S at 2.39 to 2.46 Å [MgS₄ tetrahedron]", "Zn1, Zn2, Zn3, Zn4, Zn5, Zn6, Zn7 and Zn8": "4 S at 2.33 to 2.35 Å [ZnS₄ tetrahedron]", "S1 and S5": "3 Zn at 2.35 Å and 1 Mg at 2.46 Å", "S2, S3, S4, S8, S9 and S10": "4 Zn at 2.34 to 2.35 Å", "S6 and S7": "1 Zn at 2.33 Å and 3 Mg at 2.39 Å"}, "shortest_distances_of_other_pairs_Å": {"Zn–Zn": 3.81, "Mg–Mg": 3.84, "Mg–Zn": 3.91}, "lowest_mixture_of_other_formulas": [{"formula": "ZnS", "space_group": "F-43m", "share_of_atoms": 0.8, "formation_energy_eV_per_atom": -0.982, "structure_is_from": "the Materials Project"}, {"formula": "MgS", "space_group": "Fm-3m", "share_of_atoms": 0.2, "formation_energy_eV_per_atom": -1.677, "structure_is_from": "the Materials Project"}], "energy_above_that_mixture_meV_per_atom": 18}, "notes_on_the_results": {"notes": ["Through its 4 S, each Mg shares corners with 6 Mg (Mg–S–Mg 107°) and 6 Zn. Through its 4 S, each Zn shares corners with 0 to 6 Mg and 6 to 12 Zn (Zn–S–Zn 109 to 110°).", "The relaxed crystal is itself among the listed phases, one from Alexandria.", "No moments survive from a start with parallel spins.", "The band gap is direct, at Γ."]}, "run_times": {"relaxation_and_ground_state": ["The learned potential PET-MAD, first guess at the structure, which DFT may not use (20 atoms): 14 s on 4 vCPUs (Intel Xeon).", "r²SCAN single point, 2 runs (20 atoms): 27 s (36 k-points, spin-polarised) and 29 s (144 k-points) on 4 vCPUs (AMD EPYC).", "r²SCAN relaxation (20 atoms, 36 k-points, 4 steps): 9 s on 16 vCPUs (AMD EPYC).", "r²SCAN single point with band energies (20 atoms, 36 k-points, bands at 26 k-points): 10 s on 16 vCPUs (AMD EPYC).", "r²SCAN single point with band energies (20 atoms, 36 k-points, bands at 6 k-points): 14 s on 4 vCPUs (AMD EPYC).", "Together these used 11 vCPU-minutes."]}}